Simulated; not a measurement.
{"formula": "LaYCoCu", "space_group": "Amm2", "property": "orbital make-up of the electronic states", "method": {"name": "r²SCAN, with Löwdin's projections of the states", "program": "our DFT code", "known_error": "In our tests on 61 crystals, our DFT code and VASP agreed within 0.05 eV on a centre and 1 point on a share nine times in ten, but another choice of orbitals often changes a share by 10 to 60% of itself, and typically moves a centre by 0.1 eV, or by 0.3 for an early metal's d and 0.7 for a metal's p."}, "notes": ["Our DFT code projects the states on free atoms' orbitals, made orthogonal by Löwdin's method, and our own script averages over energy, so counts and shares are approximate.", "A shell's centre is the mean energy of the middle 80% of its filled states, over all its element's atoms, and its marks are the means around their 10% and 90% points. Its count includes its share of the bonds, so a formally empty shell has one too.", "Energies are from the Fermi level, and states are counted down to −12 eV, or −17 for La 5d and Y 4d. A shell may have gaps between its marks, so its centre is a mean and needn't be a level. Weight in a distant band can pull a mark far out, and the centre too.", "Densities of states are of both spins, and are converged to about 5%, except beside narrow peaks and in dips. Those at the Fermi level are averaged over about 0.1 eV, so beside a steep edge they take in its tail.", "The rest of the states lies in shells that aren't named, such as most elements' outer s, or in no orbital, as between the atoms. Most metals' empty p shells aren't projected on, so their neighbours' counts and shares take in part of that weight.", "The d shells of La and Y are wide enough to take in part of the neighbours' states, so their weight in the filled states and at the Fermi level can be too high.", "The f shell of La is empty in the free atom, so its count is mixed in from other states, and its weight in the filled states and at the Fermi level depends much on the projection.", "The remaining notes are on the crystal's structure and ground state.", "r²SCAN puts the magnetic metals Cr, Fe and Co too low in energy beside many of their compounds, so one that has been made can seem unstable, most of all where that element is among its competing phases.", "r²SCAN can give a metal moments that are too large, or that the real one lacks, and can choose the wrong order."], "values": {"filled_shells": {"La 5d": {"electrons_per_atom": 2.5, "centre_eV": -1.81, "lower_mark_eV": -3.9, "upper_mark_eV": -0.3}, "La 4f": {"electrons_per_atom": 0.2, "centre_eV": -1.31, "lower_mark_eV": -3.4, "upper_mark_eV": -0.2}, "Y 4d": {"electrons_per_atom": 2.1, "centre_eV": -1.72, "lower_mark_eV": -3.9, "upper_mark_eV": -0.3}, "Co 3d": {"electrons_per_atom": 7.8, "centre_eV": -1.79, "lower_mark_eV": -3.0, "upper_mark_eV": -0.7}, "Cu 3d": {"electrons_per_atom": 9.7, "centre_eV": -3.32, "lower_mark_eV": -3.6, "upper_mark_eV": -2.6}}, "states_at_the_fermi_level_per_eV_per_atom": 0.61, "mean_states_per_eV_per_atom_in_ranges_from_the_fermi_level": {"−1.5 to 0 eV": 1.06, "−0.3 to 0 eV": 0.81, "0 to 0.3 eV": 0.77, "0 to 1.5 eV": 0.95}, "shares_at_the_fermi_level_percent": {"Y 4d": 29, "La 5d": 28, "Co 3d": 14, "La 4f": 4, "Cu 3d": 3, "the rest": 22}, "states_at_the_fermi_level_per_eV_per_atom_of_its_element": {"La 5d": 0.7, "La 4f": 0.088, "Y 4d": 0.7, "Co 3d": 0.35, "Cu 3d": 0.063}}, "structure": {"cell": {"a": 4.461, "b": 3.806, "c": 10.642}, "sites": [["La", "2a", 0, 0, 0], ["Y", "2b", 0.5, 0, 0.2762], ["Co", "2b", 0.5, 0, 0.5752], ["Cu", "2a", 0, 0, 0.7101]], "relaxed_in": "r²SCAN", "starting_structure": "a calculated one from the Alexandria database"}, "ground_state": {"method": "r²SCAN", "program": "our DFT code", "energy_above_hull_meV_per_atom": 100, "magnetic_order": "ferromagnetic"}, "notes_on_the_results": {"notes": ["Within 1.5 eV of the Fermi level the density of states, per eV and atom and averaged over about 0.1 eV, is highest (1.47) at −1.20 eV. Within 1.5 eV of the Fermi level it is lowest (0.61) at the Fermi level."]}, "run_times": {"this_property": ["Our DFT code, r²SCAN single point with density of states (4 atoms, 800 k-points, 4,860-point k-mesh for the density of states, spin-polarised): 75 s on 16 vCPUs (AMD EPYC)."]}}